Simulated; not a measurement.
{"formula": "WCo7", "space_group": "P-6m2", "property": "vacancy", "of": {"defect": "Co vacancy", "site": ["Co", "3k", 0.8277, 0.1723, 0.5], "charge": 0}, "method": {"name": "r²SCAN supercell, relaxed in a fixed cell", "program": "dft", "known_error": "In 25 pure metals the vacancy's energy was 0.3 eV from the measured one on average and up to 1.1 eV off; no alloy or metallic compound was checked, and of magnetic compounds only two oxides, whose O vacancies were 0.3 and 0.9 eV too high."}, "notes": ["It is in a ferromagnetic supercell of 64 atoms that repeats every 9.5 Å.", "An element's sites are numbered in the order in which the structure lists them.", "The values leave out spin–orbit coupling.", "The remaining notes are on the crystal's structure and ground state.", "r²SCAN puts the magnetic metals Cr, Fe and Co too low in energy beside many of their compounds, so one that has been made can seem unstable, most of all where that element is among its competing phases.", "r²SCAN can give a metal moments that are too large, or that the real one lacks, and can choose the wrong order."], "caution": "Some of these results are doubtful; see the notes after them.", "values": {"formation_energy_with_its_atom_put_in_its_element_eV": 1.8, "the_same_with_no_atom_moved_eV": 1.94, "element_as": "ferromagnetic fcc Co (space group Fm-3m, lower in r²SCAN than its usual form)", "change_of_net_moment_muB": 0.2}, "structure": {"cell": {"a": 5.03, "c": 4.048}, "sites": [["W", "1a", 0, 0, 0], ["Co", "1d", "1/3", "2/3", 0.5], ["Co", "3j", 0.4991, 0.5009, 0], ["Co", "3k", 0.8277, 0.1723, 0.5]], "relaxed_in": "r²SCAN", "starting_structure": "an ordered model of a disordered alloy, made by putting other elements into a structure from the Materials Project or the Crystallography Open Database and relaxing it with the learned potential PET-OMat"}, "ground_state": {"method": "r²SCAN", "program": "dft", "energy_above_hull_meV_per_atom": 161, "magnetic_order": "ferromagnetic"}, "notes_on_the_results": {"notes": ["Of the sites that DFT relaxed, the cheapest is Co3.", "Relaxing moves the nearest atoms: 10 Co by between 0.07 Å inwards and 0.05 Å outwards; 2 W by 0.10 Å inwards on average.", "A learned potential (PET-OMat) gave DFT its first guesses, and found no other low minimum by pushing the atoms around this vacancy. Also relaxed: Co2, 0.05 eV higher (its largest move is W's 0.07 Å); Co1, 0.18 eV higher (its largest move is Co's 0.07 Å). Part of that comparison is only on the relaxation's coarser k-points.", "The crystal lies above a mixture that has elemental Co, so Co's chemical potential in it may be above the element's, which would raise the energy by as much."]}, "run_times": {"this_property": ["The learned potential PET-OMat, relaxations of a supercell with a vacancy (63 atoms, 3 defect positions): 28 s on 16 vCPUs (AMD EPYC).", "r²SCAN relaxation in a fixed cell, 4 runs (3×3×3 k-mesh, spin-polarised): from 3.2 min to 3.9 min (both of those: 63 atoms, 5 steps) on 16 vCPUs (AMD EPYC), summing to 14 min.", "r²SCAN single point, 2 runs (8 atoms, spin-polarised): 16 s (216 k-points) and 71 s (1,728 k-points) on 4 vCPUs (AMD EPYC 9R45).", "r²SCAN single point, 3 runs (63 atoms, 3×3×3 k-mesh, spin-polarised): 2.0 to 2.5 min each on 16 vCPUs (AMD EPYC), summing to 6.9 min.", "r²SCAN single point, 2 runs (63 atoms, 6×6×6 k-mesh, spin-polarised): 6.2 to 7.0 min each on 32 vCPUs (AMD EPYC).", "Together these used 13 vCPU-hours.", "Its runs, timed or not, include those on the perfect crystal, but not any shared ones behind its element's energy."]}}